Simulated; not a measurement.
{"formula": "VTeSe", "space_group": "C2/m", "property": "magnetic ordering temperature, exchange couplings and magnons", "method": {"name": "r²SCAN linear response, with a classical Monte Carlo", "program": "The DFT code and UppASD 6.0.2"}, "notes": ["The spins are turned slightly, with all the electrons free to relax, and the energy is mapped on E = −Σ J e·e over pairs of unit vectors, so a positive J favours parallel spins.", "The response is on a k-mesh of 378 points, with 132 empty bands and a smearing of 0.1 eV.", "The Curie–Weiss temperature is much rougher than an ordering temperature, and can have the wrong sign where couplings compete.", "A coupling's neighbours are the number of such pairs that an atom of its first site has, on average.", "The values leave out spin–orbit coupling.", "The remaining notes are on the crystal's structure and ground state.", "Without a U, r²SCAN+rVV10 can turn an insulating sulfide or selenide with moments into a metal, as r²SCAN did GaV₄S₈ in our tests, though most such metals had no gap in HSE06 either.", "r²SCAN+rVV10 can give a metal moments that are too large, or that the real one lacks, and can choose the wrong order."], "caution": "Some of these results are doubtful; see the notes after them.", "values": {"neel_temperature_K": 177, "mean_field_temperature_K": 597, "curie_weiss_temperature_K": 594, "model_keeps_the_order": true, "magnon_bandwidth_meV": 479, "mean_spins_with_what_they_induce_μB": {"V": 1.35}, "chief_couplings": [{"pair": "V–V", "distance_Å": 3.13, "neighbours": 2, "spins": "parallel", "J_meV": 65.3}, {"pair": "V–V", "distance_Å": 3.38, "neighbours": 2, "spins": "parallel", "J_meV": -0.36}, {"pair": "V–V", "distance_Å": 4.18, "neighbours": 2, "spins": "parallel", "J_meV": 14.0}, {"pair": "V–V", "distance_Å": 5.72, "neighbours": 2, "spins": "parallel", "J_meV": -2.9}, {"pair": "V–V", "distance_Å": 6.36, "neighbours": 2, "spins": "parallel", "J_meV": 3.3}, {"pair": "V–V", "distance_Å": 10.15, "neighbours": 2, "spins": "parallel", "J_meV": -2.4}, {"pair": "V–V", "distance_Å": 10.15, "neighbours": 4, "spins": "opposed", "J_meV": 0.1}]}, "structure": {"cell": {"a": 13.245, "b": 3.385, "c": 6.449, "beta": 99.97}, "sites": [["V", "4i", 0.2452, 0, 0.2948], ["Te", "4i", 0.1314, 0, 0.8892], ["Se", "4i", 0.3753, 0, 0.6187]], "relaxed_in": "r²SCAN+rVV10", "starting_structure": "a calculated one from the Alexandria database"}, "ground_state": {"method": "r²SCAN+rVV10", "program": "dft", "energy_above_hull_meV_per_atom": 76, "magnetic_order": "antiferromagnetic", "kind_of_order_is_decided_in_this_method": false}, "notes_on_the_results": {"notes": ["In this calculation it is a metal. The moments on Te (0.12 μB) and Se (0.11 μB) count as induced, and not as spins.", "All of one atom's couplings add up to: V +154 meV. In such a sum each counts as positive where it favours this order. The model fades them out between 7 and 14 Å, and each sum is of the faded ones, though the chief couplings are given whole. In the model, parallel spins lie 0.38 meV per spin above this order, with the structure held.", "In the model this order is stable against every small turn, so no spiral, canting or other order lies lower.", "In one direction its order has next to no stiffness, since its layers or chains are hardly coupled or since couplings cancel, and a lone layer or chain of such spins never quite orders. So the Monte Carlo's figure is only an estimate: the temperature at which the order spreads across the finite sample that was simulated, or across one of its layers. Whether and where the real crystal orders would depend on its anisotropy and on quantum fluctuations, which are left out.", "The magnons are from linear spin-wave theory without anisotropy, and a softer mode lies below the long waves, so no speed is given for them. The higher magnons would be broadened by the electrons' spin flips.", "The remaining notes are on the crystal's structure and ground state.", "The magnetic order is undecided, since the lowest states are too close to rank with confidence."]}, "run_times": {"this_property": ["r²SCAN single point (12 atoms, 56 k-points, spin-polarised, light settings): 13 s on 4 vCPUs (AMD EPYC).", "r²SCAN single point with exchange couplings (12 atoms, 378 k-points, spin-polarised): 59 min on 16 vCPUs (AMD EPYC).", "UppASD, classical Heisenberg Monte Carlo temperature scan with the model's ground state and spin waves (4 spins and 324 couplings per cell, supercells of some thousands of spins): 38 s on 16 vCPUs (AMD EPYC).", "Together these used 16 vCPU-hours."]}}